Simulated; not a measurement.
{"formula": "Y2BiO2", "space_group": "I4/mmm", "property": "electron–phonon coupling and superconductivity", "method": {"name": "An attempt at harmonic phonons and their coupling to the electrons by linear response in r²SCAN, without spin–orbit coupling, and then at the isotropic Eliashberg equations, with an assumed μ* of 0.13, the conventional value (arXiv:cond-mat/9604124), which we take at the phonons' root mean square energy", "program": "dft", "known_error": "In our tests, several metals that have been made had an imaginary phonon in PBEsol, and of the 48 that didn't, three had one in r²SCAN."}, "notes": ["The DFT code relaxed the crystal again in r²SCAN, where its volume is the same. Linear response gave its harmonic phonons and their coupling to the electrons, on a mesh that stands for a supercell 12 Å wide. The electrons' smearing of 0.4 eV, with which the phonons were calculated, can hide a weak charge-density wave. For the sums over the Fermi surface, the phonons and their coupling were interpolated onto a much denser mesh.", "Spin–orbit coupling is left out, which may matter with Bi."], "caution": "Some of these results are doubtful; see the notes after them.", "values": {"electron_phonon_coupling_lambda": null, "superconducting_temperature_K": null}, "structure": {"cell": {"a": 3.869, "c": 13.491}, "sites": [["Y", "4e", 0, 0, 0.3314], ["Bi", "2a", 0, 0, 0], ["O", "4d", 0, 0.5, 0.25]], "relaxed_in": "r²SCAN", "starting_structure": "a calculated one from the Materials Project"}, "ground_state": {"method": "r²SCAN", "program": "dft", "energy_above_hull_meV_per_atom": 0, "magnetic_order": "none"}, "notes_on_the_results": {"notes": ["No value is given. In r²SCAN it has an imaginary harmonic phonon, of 2.4i meV at q = (0.2, 0.2, 0) in the reciprocal axes of the cell that is given. The crystal may distort, or be held by its atoms' own motion, or the functional may be wrong. A mode this small can also come from too few k-points. In that phonon, Bi has 89% of the atoms' mean square displacement. That displacement is 100% in the plane of a and b. Of the mean square motion between Bi and its nearest neighbours (O, Y and Bi), 29% is along the bonds and the rest across them. There were 2 runs, in which the phonons' mesh, the k-points and the Fermi surface's mesh stood for supercells of the following widths. At 12, 35 and 85 Å, some phonons came out imaginary between the calculated wavevectors, and λ was 0.52. At 13, 27 and 108 Å, a calculated phonon was imaginary, at 2.4i meV. The last run that gave numbers is the one at 12, 35 and 85 Å.", "The run's numbers follow all the same. They may be far off.", "Coupling: λ = 0.52, with 0.12 states per eV per atom at r²SCAN's Fermi level. The phonons that couple have a logarithmic mean of 5.3 meV and a root mean square of 8.7 meV, so λ⟨ω²⟩ = 39 meV². That product goes inversely as the mass of the atoms that move, so it weighs light atoms most, and compares the strength of scattering only between crystals of like masses. The highest phonon is 75.6 meV.", "Phonons under 4.9 meV give half of λ. By wavevector, the 22% of the zone that couples most strongly gives half. The three lowest of the 15 branches give 94%. By the atoms that move, Y gives 0.04, Bi gives 0.47 and O gives 0.01.", "Transition: the isotropic Eliashberg equations give 0.54 K with an assumed repulsion of μ* = 0.13 at the phonons' root mean square energy, 0.84 K with 0.10 and 0.32 K with 0.16. McMillan's formula gives 0.55 K, and Allen and Dynes's 0.56 K.", "The anisotropic equations, which let the gap vary over the Fermi surface as it can in a clean crystal, and follow the density of states away from the Fermi level, give 0.61 K. At a quarter of that temperature, the middle 90% of the states at the Fermi level have gaps of 0.056 to 0.105 meV, a spread of 55% of their mean. With a transition under 1 K, that spread is unsure, and isn't among the values.", "The coupling makes the electrons 1 + λ = 1.52 times as heavy, and with that their heat capacity over the temperature is γ = 2.11 mJ/(mol K²) per formula unit. The bands alone give a plasma energy of E = 4.8 eV and a Fermi speed of v = 1.23 × 10⁶ m/s, in the mean over directions. Without defects, the London penetration depth is then ħc√(1 + λ)/E = 51 nm. Mitrović's fit gives a superconducting gap of Δ = 0.0824 meV for the isotropic transition, and so a coherence length of ħv/(πΔ(1 + λ)) = 2060 nm.", "With an eighth of the points on the mesh for the Fermi surface, λ comes out 3% higher, and the transition within 0.1 K. The full mesh's density of states is within 3% of the converged one. These numbers are from the run at 12, 35 and 85 Å. The phonons were calculated directly at none of the wavevectors that would double the primitive cell, so an instability there could be missed. The usual correction of the interpolated phonons, from the Fermi surface's mesh, couldn't be had, so they are interpolated plainly, which can put λ a fifth or more off."]}, "run_times": {"this_property": ["r²SCAN single point, 2 runs (5 atoms): 4 s (100 k-points) and 8 s (972 k-points) on 4 vCPUs (AMD EPYC).", "r²SCAN relaxation (5 atoms, 400 k-points, 2 steps): 9 s on 4 vCPUs (AMD EPYC).", "r²SCAN DFPT electron–phonon coupling with its ground state, Boltzmann resistivity and Eliashberg equations (5 atoms, 9×9×9 k-mesh, 3×3×3 q-mesh, 22×22×22 fine k- and q-mesh): 21 min on 60 vCPUs (Intel Xeon).", "r²SCAN DFPT electron–phonon coupling with its ground state, Boltzmann resistivity and Eliashberg equations, stopped early after an imaginary phonon (5 atoms, 200 k-points, 25-point q-mesh): 12 min on 16 vCPUs (AMD EPYC).", "Together these used 24 vCPU-hours."]}}